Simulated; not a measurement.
{"formula": "Ti4MnRu3", "space_group": "P4/mmm", "property": "orbital make-up of the electronic states", "method": {"name": "r²SCAN, with Löwdin's projections of the states", "program": "our DFT code", "known_error": "In our tests on 61 crystals, our DFT code and VASP agreed within 0.05 eV on a centre and 1 point on a share nine times in ten, but another choice of orbitals often changes a share by 10 to 60% of itself, and typically moves a centre by 0.1 eV, or by 0.3 for an early metal's d and 0.7 for a metal's p."}, "notes": ["Our DFT code projects the states on free atoms' orbitals, made orthogonal by Löwdin's method, and our own script averages over energy, so counts and shares are approximate.", "A shell's centre is the mean energy of the middle 80% of its filled states, over all its element's atoms, and its marks are the means around their 10% and 90% points. Its count includes its share of the bonds, so a formally empty shell has one too.", "Energies are from the Fermi level, and states are counted down to −12 eV, or −17 for Ti 3d. A shell may have gaps between its marks, so its centre is a mean and needn't be a level. Weight in a distant band can pull a mark far out, and the centre too.", "Densities of states are of both spins, and are converged to about 5%, except beside narrow peaks and in dips. Those at the Fermi level are averaged over about 0.1 eV, so beside a steep edge they take in its tail.", "The rest of the states lies in shells that aren't named, such as most elements' outer s, or in no orbital, as between the atoms. Most metals' empty p shells aren't projected on, so their neighbours' counts and shares take in part of that weight.", "The remaining notes are on the crystal's structure and ground state.", "r²SCAN can give a metal moments that are too large, or that the real one lacks, and can choose the wrong order."], "caution": "The crystal's structure or ground state is in some doubt; see the notes after the results.", "values": {"filled_shells": {"Ti 3d": {"electrons_per_atom": 2.8, "centre_eV": -2.41, "lower_mark_eV": -4.3, "upper_mark_eV": -0.6}, "Mn 3d": {"electrons_per_atom": 5.8, "centre_eV": -2.19, "lower_mark_eV": -3.5, "upper_mark_eV": -0.6}, "Ru 4d": {"electrons_per_atom": 7.4, "centre_eV": -2.96, "lower_mark_eV": -4.5, "upper_mark_eV": -1.5}}, "states_at_the_fermi_level_per_eV_per_atom": 0.33, "mean_states_per_eV_per_atom_in_ranges_from_the_fermi_level": {"−1.5 to 0 eV": 0.71, "−0.3 to 0 eV": 0.36, "0 to 0.3 eV": 0.37, "0 to 1.5 eV": 1.06}, "shares_at_the_fermi_level_percent": {"Ti 3d": 44, "Mn 3d": 24, "Ru 4d": 12, "the rest": 20}, "states_at_the_fermi_level_per_eV_per_atom_of_its_element": {"Ti 3d": 0.29, "Mn 3d": 0.63, "Ru 4d": 0.1}}, "structure": {"cell": {"a": 3.058, "c": 12.287}, "sites": [["Ti", "2g", 0, 0, 0.1259], ["Ti", "2g", 0, 0, 0.3748], ["Mn", "1c", 0.5, 0.5, 0], ["Ru", "1d", 0.5, 0.5, 0.5], ["Ru", "2h", 0.5, 0.5, 0.2503]], "relaxed_in": "r²SCAN", "starting_structure": "a calculated one from the Alexandria database"}, "ground_state": {"method": "r²SCAN", "program": "our DFT code", "energy_above_hull_meV_per_atom": 5, "magnetic_order": "ferrimagnetic", "kind_of_order_is_decided_in_this_method": false}, "notes_on_the_results": {"notes": ["Within 1.5 eV of the Fermi level the density of states, per eV and atom and averaged over about 0.1 eV, is highest (2.07) at +1.20 eV. Within 1.5 eV of the Fermi level it is lowest (0.32) at −0.05 eV.", "The remaining notes are on the crystal's structure and ground state.", "The magnetic order is undecided, since the lowest states are too close to rank with confidence."]}, "run_times": {"this_property": ["Our DFT code, r²SCAN single point with density of states (8 atoms, 432 k-points, 2,646-point k-mesh for the density of states, spin-polarised): 89 s on 16 vCPUs (AMD EPYC)."]}}